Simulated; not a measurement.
{"step": "AlI* → Al* + I*", "covered_by": "Al*, 24 in the cell, or 17.2 a nm²", "face": "Al₃Ta(110)", "about": "Part of a network of reactions for the thermal atomic layer deposition of Al3Ta on itself. The slab was cut from the crystal at rev-vdW-DF2's lattice (a = 3.846, c = 8.550 Å), and is 8.1 Å thick, with its lowest 57% of atoms held and Al outermost. In rev-vdW-DF2 it had the lowest surface energy of 23 endings of 9 low-index faces that aren't polar, each in its smallest cell, at chemical potentials midway between those of the film's equilibria with its two neighbouring solids. In rev-vdW-DF2's tests of this slab with Cl, CO and an adatom, a finer k-mesh than the energies' moved an energy of adsorption by up to 0.01 eV (0.7%), a wider cell (where the site was the same) by 0.01 eV (0.6%), and more held layers by 0.04 eV (2.3%), where the percentages are of those energies' mean size.", "method": "Plane-wave PAW DFT in our DFT code. rev-vdW-DF2 made the structures and vibrations, from starts that learned potentials proposed, and r²SCAN+rVV10, optB88-vdW and RPBE are single points on those structures. optB88-vdW is close kin to rev-vdW-DF2, so their agreement shows little. RPBE has no dispersion, so it binds large fragments too weakly, to the slab and to each other. A star marks what is adsorbed. Energies are electronic, with no zero-point energy unless they say so. PET-MAD ran with D3 dispersion. The slab is Al66Ta18, with its lowest 48 atoms held, in a cell of 1.40 nm² by 27.5 Å, with a dipole correction. Its k-mesh is 2×2 shifted for structures and 3×3 for energies, which are extrapolated from a Gaussian smearing of 0.2 eV. Each energy had a search for lower electronic states. rev-vdW-DF2's also tested for a magnet, and the other methods have spin only where it found one. In a bond or a structure the slab's atoms are marked (s) and the layer's (l), and z is from the slab's highest atom under the layer alone. Atoms count as bonded within 1.22 times the sum of their covalent radii plus 0.1 Å, and hollows of different stacking aren't told apart. Wavenumbers are with the slab held still, so by the reduced mass the stretch of a bond to one of its atoms is too low, by up to about half where that atom is much the lighter. The layer is held still too, so the stretch of a heavy atom's bond to one of its light atoms can be several times too low. The layer serves as the surface. Its atoms stay near their places in the lowest arrangement found in which all touch the slab, and none of the slab's moves by over about 1.8 Å. Each energy is taken against that layer alone. Whatever the equation names is added to the whole layer. Whether such a layer would form, or last at a process's temperature, isn't tested here. Each reactant and product is at its lowest found, in a cell of its own with the whole layer.", "the_layer_alone_in_rev-vdW-DF2": {"copies_by_their_bonds": {"Al to 1 Al": 12, "Al to 5 Al": 6, "Al to 4 Al and 1 Ta": 6}, "contacts_of_bonding_length_between_copies": {"Al–Al": 72}}, "search": "The learned potential PET-MAD began 18 scans and 40 guesses with the bonds half made, and refined the lowest. DFT tried 3 of its lowest paths, and a lower one may exist. Moves between sites are taken to be faster than the step.", "known_errors": ["Against 15 barriers of small molecules on Ru, Rh, Ir and NiAl, derived from measurements (three are those of functionals that match molecular beams, one of them RPBE), the mean absolute error was 0.41 eV (46% of the mean size) in rev-vdW-DF2, 0.50 (55%) in r²SCAN+rVV10, 0.35 (39%) in optB88-vdW and 0.16 (18%) in RPBE. On average rev-vdW-DF2 put the 7 from the gas 0.56 eV (77%) too low, the 5 splittings on the surface 0.29 eV (31%) too low and the 3 recombinations 0.28 eV (22%) too high. In rev-vdW-DF2, 29 differences between them of over 0.2 eV (0.87 on average) were 58% off, and 86% had the right sign. So rev-vdW-DF2 missed our pass mark (0.2 eV and 25%, with differences under 50% off and 85% right in sign). RPBE met it. Trends between faces are barely tested. No measured case had a halogen, a precursor or a large ligand, or was on Mo or a silicide.", "In all 26 whole reactions that were checked against tabulated enthalpies (of metal halides, carbonyls and RuO₄), all four methods put the way from the gaseous precursor to the film too far uphill, by a mean 1.6 to 1.9 eV a molecule (47% to 57% of the mean size). Their spread doesn't show this error, and how it's shared among the steps is unknown.", "That check is of clean faces. Among spectators only two values were checked, water's binding among O on Ru and CO's barrier to burning among O on Rh (with 0.44 of a layer, against the measured 0.5), and the mean absolute error was 0.18 eV (20% of the mean size) in rev-vdW-DF2, 0.33 (37%) in r²SCAN+rVV10, 0.18 (21%) in optB88-vdW and 0.27 (30%) in RPBE. These are too few for a pass.", "A lower arrangement may exist. A fragment that is no step's reactant has seldom had such a start.", "Of 161 random states and tops on covered faces, a search twice as long from another seed found one lower by over 0.1 eV for 29 (18%), by 1.12 eV at most, and only a higher one for 25. It found one for 1 of the 2 that had none.", "In 14 random cases with no spin in the narrower cells, VASP's r²SCAN+rVV10 gave the saddles' heights over their two ends within 0.008 eV of this program's on average (1.0% of their mean size), and 0.04 eV at worst."], "outcome": "The top is a saddle that was converged on DFT's forces, with a negative curvature along its mode. DFT relaxations from its two sides gave the structures before and after it. Those could stop at 0.05 eV/Å, so either may be a shelf and no true minimum.", "top_above_the_reactants_eV": {"covered": {"rev-vdW-DF2": 0.39, "r²SCAN+rVV10": 0.78, "optB88-vdW": 0.32, "RPBE": 0.61, "range": "0.46 eV, 88% of their mean size (0.46 eV without RPBE)"}}, "top_above_the_free_molecule_eV": {"covered": {"rev-vdW-DF2": -1.36, "r²SCAN+rVV10": -1.45, "optB88-vdW": -1.33, "RPBE": -0.85, "range": "0.60 eV, 48% of their mean size (0.12 eV without RPBE)", "signs": "agree"}, "clean": {"rev-vdW-DF2": -1.58, "r²SCAN+rVV10": -1.92, "optB88-vdW": -1.49, "RPBE": -1.14}}, "top_above_the_products_eV": {"covered": {"rev-vdW-DF2": 0.29, "r²SCAN+rVV10": 0.57, "optB88-vdW": 0.23, "RPBE": 0.31, "range": "0.34 eV, 97% of their mean size (0.34 eV without RPBE)"}, "clean": {"rev-vdW-DF2": 0.43, "r²SCAN+rVV10": 0.42, "optB88-vdW": 0.44, "RPBE": 0.48}}, "reaction_energy_eV": {"covered": {"rev-vdW-DF2": 0.09, "r²SCAN+rVV10": 0.21, "optB88-vdW": 0.09, "RPBE": 0.3, "range": "0.21 eV, 122% of their mean size (0.12 eV without RPBE)", "signs": "agree"}}, "rise_of_the_top_from_the_clean_face_eV": {"rev-vdW-DF2": 0.22, "r²SCAN+rVV10": 0.47, "optB88-vdW": 0.16, "RPBE": 0.29, "range": "0.31 eV, 109% of their mean size (0.31 eV without RPBE)", "signs": "agree"}, "rates": {"about": "By transition-state theory, at kT/h over the highest in free energy of the top and the two sides, with no tunnelling, diffusion or count of equivalent paths. Where two fragments meet, a constant is per site, and is to be multiplied by both coverages. The adsorbate's atoms vibrate harmonically on a rigid slab, with imaginary modes and those under 50 cm⁻¹ raised to that, which understates the entropy of what is loosely bound. They leave out the layer's own vibrations and the entropy of its arrangements.", "°C": [200, 300, 400], "forward": {"rev-vdW-DF2_zero_point_change_to_the_top_eV": -0.02, "rev-vdW-DF2_prefactor_over_the_top_at_300_°C_per_s": "3.7e+12", "log10_rate_constant_per_s": {"rev-vdW-DF2": [8.6, 9.3, 9.8], "r²SCAN+rVV10": [4.4, 5.8, 6.8], "optB88-vdW": [9.3, 9.9, 10.3], "RPBE": [6.2, 7.4, 8.2], "range": [4.9, 4.1, 3.5], "range_without_RPBE": [4.9, 4.1, 3.5]}}, "backward": {"rev-vdW-DF2_zero_point_change_to_the_top_eV": -0.01, "rev-vdW-DF2_prefactor_over_the_top_at_300_°C_per_s": "3.4e+12", "log10_rate_constant_per_s": {"rev-vdW-DF2": [9.5, 10.0, 10.4], "r²SCAN+rVV10": [6.5, 7.6, 8.3], "optB88-vdW": [10.1, 10.6, 10.9], "RPBE": [9.3, 9.9, 10.3], "range": [3.6, 3.0, 2.6], "range_without_RPBE": [3.6, 3.0, 2.6]}}, "from_the_gas": {"about": "Of an ideal gas that is trapped at every collision, and then either leaves or takes this step, on 15 sites a nm².", "collisions_per_site_and_s_at_10_Pa": [6500.0, 5900.0, 5500.0], "log10_chance_per_collision": {"rev-vdW-DF2": [0.0, 0.0, 0.0], "r²SCAN+rVV10": [0.0, 0.0, 0.0], "optB88-vdW": [0.0, 0.0, 0.0], "RPBE": [0.0, 0.0, 0.0], "range": [0.0, 0.0, 0.0], "range_without_RPBE": [0.0, 0.0, 0.0]}}}, "in_rev-vdW-DF2": {"apart": {"AlI*": "Al to 5 Al", "Al*": "Al to 5 Al", "I*": "I to 2 Al"}, "along_the_path": {"before": {"eV_against_the_top_on_the_structures_mesh": -0.33, "parting_Al1–I2_Å": 2.53, "bonded": "Al to 5 Al"}, "top": {"eV_against_the_top_on_the_structures_mesh": 0.0, "parting_Al1–I2_Å": 3.46, "bonded": "Al to 4 Al; I to 1 Al"}, "after": {"eV_against_the_top_on_the_structures_mesh": -0.14, "parting_Al1–I2_Å": 4.46, "bonded": "Al to 5 Al; I to 2 Al"}}, "at_the_top": {"bonds_to_the_slab_Å": {"Al1–Al(l)": [2.66, 2.69, 3.01, 3.06], "I2–Al(l)": [2.67]}, "bader_charge_e": -0.5, "bader_charges_e": {"Al1": 0.2, "I2": -0.7}, "work_function_eV": {"the_layer_alone": 4.35, "with_it": 4.58}, "wavenumbers_cm-1": "63i 24 33 106 143 206", "structure_Å": "Al1 0.00 0.00 4.17; I2 -3.18 -0.29 5.49; Al(l) -0.29 2.29 2.80; Al(l) 1.09 0.08 1.37; Al(l) -0.40 -2.21 2.73; Al(l) -1.62 0.08 1.58; Al(l) -3.08 -1.63 3.18"}}, "notes": ["The equation's Al* is a further atom on the whole layer, which is often bound more weakly than the layer's own, and its coverage isn't the layer's."], "doubts": ["Some of these results are doubtful; see the notes after them."], "notes_on_the_results": {"doubts": ["The top moves distant atoms of the slab or the layer by up to 0.53 Å, so its energy may include a change of the face itself."]}, "run_times": ["a search for a fragment's layers with the learned potential PET-MAD (114 atoms): 2,377 s on 16 vCPUs (AMD EPYC).", "anneals by molecular dynamics, and relaxations with a learned potential, and not DFT (108 atoms): 143 s on one shared H100.", "relaxations with a learned potential, and not DFT (108 atoms): 1 s on one shared H100.", "rev-vdW-DF2 relaxation of a slab in our DFT code, 2 runs (108 atoms): 69 s each on 16 vCPUs (AMD EPYC).", "rev-vdW-DF2 single point on a slab in our DFT code, with a search for lower electronic states, 4 runs (108 to 110 atoms): 64 to 701 s each on 16 vCPUs (AMD EPYC, Intel Xeon).", "a search for a fragment's poses with the learned potential PET-MAD (110 atoms): 204 s on 16 vCPUs (Intel Xeon).", "a search for a step's saddles with the learned potential PET-MAD (110 atoms): 870 s on 16 vCPUs (AMD EPYC).", "rev-vdW-DF2 search for a saddle and its ends in our DFT code, with the learned potential PET-MAD choosing the steps (110 atoms): 1,992 s on 16 vCPUs (Intel Xeon).", "r²SCAN+rVV10 single point on a slab in our DFT code, with a search for lower electronic states, 2 runs (108 to 110 atoms): 137 to 146 s each on 16 vCPUs (AMD EPYC).", "optB88-vdW single point on a slab in our DFT code, with a search for lower electronic states, 2 runs (108 to 110 atoms): 59 to 74 s each on 16 vCPUs (AMD EPYC, Intel Xeon).", "RPBE single point on a slab in our DFT code, with a search for lower electronic states, 2 runs (108 to 110 atoms): 36 to 95 s each on 16 vCPUs (AMD EPYC, Intel Xeon).", "rev-vdW-DF2 force constants of an adsorbate by finite differences in our DFT code (110 atoms): 259 s on 16 vCPUs (Intel Xeon)."]}